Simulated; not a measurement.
{"formula": "CaNi5Sn", "space_group": "Pnma", "property": "Mössbauer parameters", "of": {"nucleus": "119Sn"}, "method": {"name": "r²SCAN", "program": "dft", "known_error": "In our tests its isomer shifts missed 27 measured ones by 0.12 mm/s on average, and its splittings were typically a quarter off, and too large for tin(II)."}, "notes": ["The parameters are for atoms at rest. Velocities are for the γ ray of 23.87 keV. The splitting has the sign of eQVzz, for the excited level's tabulated quadrupole moment Q of −132 mb (Stone, IAEA, INDC(NDS)-0833, 2021).", "The hyperfine field rests on the calculated magnetic order, leaves out its orbital and dipolar parts, and isn't given as a value. At Sb in Pd₂MnSb it was 15% too large (Phys. Rev. C 13, OSTI 7362589).", "The isomer shift is against CaSnO₃ or SnO₂, from the density at the nucleus by a straight line that is fitted to the measured shifts of 27 sites. How well it ranks similar crystals hasn't been tested.", "Spin–orbit coupling is left out, which can move the gradients at and beside Sn. In our tests it moved some heavy elements' by next to nothing, and Bi's in Bi₂Se₃ by over half.", "The gradients are those of the magnetic state, whose order, uneven filling of the orbitals or slight distortion can give a site a gradient or an asymmetry that the structure's symmetry forbids."], "caution": "The crystal's structure or ground state is in some doubt; see the notes after the results.", "structure": {"cell": {"a": 8.032, "b": 4.809, "c": 10.189}, "sites": [["Ca", "4c", 0.247, 0.25, 0.0615], ["Ni", "4c", 0.0799, 0.25, 0.5153], ["Ni", "4c", 0.1889, 0.25, 0.7422], ["Ni", "4c", 0.4546, 0.25, 0.6047], ["Ni", "8d", 0.0647, -0.0002, 0.3103], ["Sn", "4c", 0.3587, 0.25, 0.3636]], "relaxed_in": "r²SCAN", "starting_structure": "a calculated one from the Alexandria database"}, "values": {"sites": {"Sn": {"isomer_shift_mm_per_s": 1.54, "quadrupole_splitting_mm_per_s": 0.62, "Vzz_1e21_V_per_m2": -6.81, "asymmetry": 0.8, "Vzz_axis": "at 16° to its shortest bond (to Ni)", "contact_hyperfine_field_T": null}}}, "ground_state": {"method": "r²SCAN", "program": "dft", "energy_above_hull_meV_per_atom": 43, "magnetic_order": "ferromagnetic", "kind_of_order_is_decided_in_this_method": false}, "notes_on_the_results": {"notes": ["At Sn the calculation gives a contact hyperfine field of +11.7 T, counted as positive along the crystal's net spin moment.", "By Löwdin's projections, Sn's valence shell holds 1.43 s and 3.14 p electrons, of which the p orbital along the axis of Vzz holds 1.09 electrons, and the two across it 1.02 each on average. These counts move charge from anions to cations, so they compare only between sites with like neighbours, and to about 0.03 electron. In our tests an imbalance of under 0.2 electron followed the gradient poorly. In a few test crystals an s electron was worth about +3.6 mm/s of shift, and a p electron −0.4.", "The remaining notes are on the crystal's structure and ground state.", "The magnetic order is undecided, since the lowest states are too close to rank with confidence. DFT often gives a metal weak moments that the real one lacks, so this one's may not be real."]}, "run_times": {"this_property": ["r²SCAN single point with electric field gradients, 2 runs (28 atoms, spin-polarised): 3.7 min (144 k-points) and 5.1 min (270 k-points) on 16 vCPUs (Intel Xeon).", "r²SCAN single point (28 atoms, 240 k-points, spin-polarised): 6.2 min on 16 vCPUs (Intel Xeon).", "Together these used 4.0 vCPU-hours."]}}